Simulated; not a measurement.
{"formula": "Cs3RuCl7", "space_group": "P4/mbm", "property": "electric field gradients and quadrupole couplings", "method": {"name": "r²SCAN+rVV10", "program": "dft", "known_error": "In our tests on 74 crystals, none a known magnet or with a U, 83 quadrupole couplings lay typically 10% from the measured ones, but small ones can be far off, and in four salts with nearly degenerate d orbitals Fe's Mössbauer splittings were mostly 1.6 to 3 times too large."}, "notes": ["The gradients are for atoms at rest. Vzz is the tensor's principal value of largest size. A coupling is the size of eQVzz/h, for the isotope's tabulated quadrupole moment Q (Stone, IAEA, INDC(NDS)-0833, 2021). A site's number counts its element's sites in the structure's order.", "The gradients are those of the magnetic state, whose order, uneven filling of the orbitals or slight distortion can give a site a gradient or an asymmetry that the structure's symmetry forbids. Where it makes a site's atoms differ, the largest is given. An NQR line leaves out the hyperfine field of that order, which would split it.", "The remaining notes are on the crystal's structure and ground state.", "Without a U, the gap in r²SCAN+rVV10 of a compound with moments on an open d shell can be several times too narrow.", "r²SCAN+rVV10 can choose the wrong magnetic order, or give one to a crystal that really has none."], "caution": "The crystal's structure or ground state is in some doubt; see the notes after the results.", "values": {"sites": {"Cs1": {"Vzz_1e21_V_per_m2": -5.2, "asymmetry": 0.0, "isotope": "133Cs", "quadrupole_coupling_size_MHz": 0.431, "highest_NQR_line_MHz": 0.092}, "Cs2": {"Vzz_1e21_V_per_m2": 2.1, "asymmetry": 0.21, "isotope": "133Cs", "quadrupole_coupling_size_MHz": 0.174, "highest_NQR_line_MHz": 0.037}, "Ru": {"Vzz_1e21_V_per_m2": 22.3, "asymmetry": 0.05, "isotope": "101Ru", "quadrupole_coupling_size_MHz": 248, "highest_NQR_line_MHz": 74.4}, "Cl1": {"Vzz_1e21_V_per_m2": 0.121, "asymmetry": 0.0, "Vzz_axis": "along c (towards a neighbouring Cs)", "isotope": "35Cl", "quadrupole_coupling_size_MHz": 0.239, "highest_NQR_line_MHz": 0.119}, "Cl2": {"Vzz_1e21_V_per_m2": 17.7, "asymmetry": 0.35, "Vzz_axis": "at right angles to c (towards a neighbouring Ru)", "isotope": "35Cl", "quadrupole_coupling_size_MHz": 35.1, "highest_NQR_line_MHz": 17.9}, "Cl3": {"Vzz_1e21_V_per_m2": 17.5, "asymmetry": 0.12, "Vzz_axis": "towards a neighbouring Ru", "isotope": "35Cl", "quadrupole_coupling_size_MHz": 34.6, "highest_NQR_line_MHz": 17.4}}}, "structure": {"cell": {"a": 9.859, "c": 7.109}, "sites": [["Cs", "2a", 0, 0, 0], ["Cs", "4h", 0.1788, 0.6788, 0.5], ["Ru", "2d", 0, 0.5, 0], ["Cl", "2b", 0, 0, 0.5], ["Cl", "4g", 0.1681, 0.6681, 0], ["Cl", "8k", 0.382, 0.882, 0.2313]], "relaxed_in": "r²SCAN+rVV10", "starting_structure": "a calculated one from the Alexandria database"}, "ground_state": {"method": "r²SCAN+rVV10", "program": "dft", "energy_above_hull_meV_per_atom": 35, "magnetic_order": "antiferromagnetic"}, "notes_on_the_results": {"notes": ["By Löwdin's projections, Cl1's p orbital along the axis of Vzz holds 1.84 electrons, and the two across it 1.85 each on average; Cl2's p orbital along the axis of Vzz holds 1.60 electrons, and the two across it 1.87 each on average; Cl3's p orbital along the axis of Vzz holds 1.59 electrons, and the two across it 1.87 each on average. These counts move charge from anions to cations, so they compare only between sites with like neighbours, and to about 0.03 electron. In our tests such counts followed large changes of a gradient, but not always those of about 10%.", "The remaining notes are on the crystal's structure and ground state.", "The ground state leaves out spin–orbit coupling, which is strong on Ru, and can change or remove the moments, and with them the order and any gap."]}, "run_times": {"this_property": ["r²SCAN+rVV10 single point with electric field gradients (44 atoms, 36 k-points, spin-polarised): 3.6 min on 16 vCPUs (Intel Xeon).", "r²SCAN+rVV10 single point (44 atoms, 36 k-points, spin-polarised): 2.2 min on 16 vCPUs (Intel Xeon).", "Together these used 93 vCPU-minutes."]}}